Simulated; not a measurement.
{"property": "migration barrier of a dopant or an impurity", "host": "LiTaO3", "host_structure": "rhombohedral", "guest": "Mn", "defect": "interstitial Mn", "charge": 2, "unpaired_electrons": 5, "choice_of_charge": "A rough first look in r²SCAN tried the charges +3, +2, +1 and 0, and set aside +1 and 0, for which it had no lowest form that held its carriers. This one was taken as the lowest of the rest over part of the gap. It needn't be the stable one at a given Fermi level.", "definition": "The highest point of the lowest path that was found on which the guest can travel without end in at least one direction, counted from the defect's lowest form (a form is a relaxed local minimum), at a fixed charge and spin. As for diffusion in equilibrium, the path needn't pass through that form, though a guest that starts there has to get out of it first. The guest may take a host atom's site while that atom stays beside it (within 3.3 Å for the lowest form, unless the path has a lower one, and about 4.7 Å on the way, or 0.3 Å more in the larger cell). It leaves out the energy to form the defect, and any trapping at others.", "method": "Plane-wave PAW DFT in our DFT code, on the host's r²SCAN lattice, with the supercell fixed and all atoms free. Forms were relaxed from many starts and joined by climbing-image elastic bands, in r²SCAN at 420 eV, in 80 sites with one mean-value k-point. The search then went on from its low forms and hops in 250 sites with the Γ point. In all it took 83 relaxations and 53 bands in r²SCAN. r²SCAN's barrier is from single points on the deciding structures, at 520 eV with one mean-value k-point. HSE06's adds to each of those the change from r²SCAN to HSE06 in the 80-site cell, where both relaxed the forms and the bands. HSE06 had no search of its own. The number of unpaired electrons was held, and a path on which it changes could be lower. A charged cell has a uniform background, and no correction, which would nearly cancel in a barrier. There is no zero-point, thermal, spin–orbit or added dispersion term.", "known_errors": "Against measured barriers of interstitials, r²SCAN missed 13 in covalent semiconductors, mostly silicon, by 0.11 eV on average (at worst 0.75 too low); 5 of H, Li and He in TiO₂, SnO₂ and In₂O₃ by 0.42 eV on average (at worst 1.15 too low); and 10 loosely measured ones, most in nitrides, by 0.43 eV on average (at worst 1.15 too low). HSE06 did about as well. None was of a halogen or in HfO₂, ZrO₂ or Al₂O₃, and a measured barrier can include trapping or be along a harder direction. The search can miss a lower form or path. A second one, with other random starts and twice the effort, moved 3 of 97 barriers by over 0.1 eV. VASP, on the same structures, came within 0.02 eV of 18 r²SCAN barriers of closed-shell defects in hosts with a gap, on average, and 0.11 at worst.", "migration_barrier_eV": {"r2SCAN": 2.41, "HSE06": 2.5}, "r2SCAN_barrier_is_for_travel": "in all three dimensions, to within about 0.05 eV", "directions": {"about": "These are r²SCAN's as relaxed, and those by extent count from form A. Directions and planes are in the conventional cell, and stand for their equivalents, which together may span more dimensions than one path does. All but the lowest had a lighter search, and so are upper bounds.", "r2SCAN_barriers_by_extent_of_travel_eV": {"within the (0 0 1) plane": 2.41, "in all three dimensions": 2.42}}, "path": {"about": "Structures and energies here are r²SCAN's as relaxed, before the final single points, and energies count from form A. A letter stands for all of a form's copies by symmetry, and a hop may be taken either way. Up to five of the lowest forms are listed, with those on the path. Other atoms than those named may lie well off their sites.", "forms": {"A": {"r2SCAN_energy_eV": 0.0, "is": "Mn on a site of Li, with a displaced Li atom 3.1 Å from it. Nearest to the guest are 3 O at 2.05 to 2.06 Å and 3 O at 2.30 to 2.35 Å."}, "B": {"r2SCAN_energy_eV": 0.99, "is": "Mn 0.4 Å from a site of Li, with a displaced Li atom 2.2 Å from it. Nearest to the guest are 6 O at 2.08 to 2.12 Å and 1 Li at 2.17 Å."}, "C": {"r2SCAN_energy_eV": 1.1, "is": "Mn between the sites. Nearest to the guest are 6 O at 2.07 to 2.15 Å and 1 Li at 2.19 Å."}, "D": {"r2SCAN_energy_eV": 1.99, "is": "Mn 0.3 Å from a site of Ta, with a displaced Li atom 2.4 Å from it, and a host atom on another element's site. Nearest to the guest are 6 O at 1.98 to 2.34 Å and 1 Li at 2.43 Å."}}, "hops": [{"hop": 1, "between": ["A", "C"], "largest_moves": "Li by 3.0 Å and Mn by 1.4 Å", "r2SCAN_energies_along_it_eV": [0.0, 0.23, 0.41, 0.76, 1.15, 1.3, 1.2, 1.1]}, {"hop": 2, "between": ["B", "C"], "largest_moves": "Mn by 3.0 Å and Li by 1.7 Å", "r2SCAN_energies_along_it_eV": [0.99, 1.3, 1.92, 2.41, 2.09, 1.7, 1.28, 1.18, 1.1], "is_the_highest": true}], "a_sequence_of_hops_that_repeats": [1, 2, 2, 1], "at_the_highest_saddle": "Nearest to the guest are 2 O at 1.86 to 1.88 Å and 2 O at 2.13 to 2.32 Å."}, "r2SCAN_as_relaxed_by_sites_in_the_supercell_eV": {"80": 2.43, "250": 2.41, "80, for the larger cell's form and saddle": 2.43}, "structures": {"about": "The cells are the host's r²SCAN ones. The atoms are those within 4.5 Å of the guest, in Å from it, as r²SCAN relaxed them. The saddle needn't lie beside the lowest form.", "space_group": "R3c (161)", "conventional_cell_ang": [[5.137, 0.0, 0.0], [-2.568, 4.449, 0.0], [0.0, 0.0, 13.802]], "supercell_ang": [[0.0, 0.0, -13.802], [0.0, 14.829, 4.601], [12.842, 7.414, -4.601]], "lowest_form": ["Mn 0.00 0.00 0.00", "O -0.93 1.73 0.59", "O 1.97 -0.04 0.58", "O -0.97 -1.73 0.56", "O 0.63 1.41 -1.70", "O -1.54 -0.18 -1.71", "O 0.90 -1.35 -1.70", "Li 0.02 -2.99 -0.79", "Ta 0.01 -0.01 -3.11", "Ta -2.61 -1.52 -0.79", "Ta 0.01 3.02 -0.80", "Ta 2.64 -1.51 -0.78", "O -3.16 -0.06 0.55", "O 1.59 -2.75 0.54", "O 1.58 2.79 0.55", "O -1.61 0.20 2.84", "O 1.01 1.32 2.84", "O 0.68 -1.52 2.88", "Ta -2.61 1.50 1.55", "Ta 2.62 1.53 1.54", "Ta 0.04 -3.02 1.73", "Li 0.00 2.97 2.21", "Li -2.56 -1.49 2.21", "Li 2.61 -1.45 2.22", "Li -2.56 1.47 -2.39", "Li 2.58 1.48 -2.39", "Ta 0.01 0.03 3.84", "O -1.81 -3.00 -1.74", "O -1.63 3.17 -1.75", "O 3.57 -0.17 -1.75", "Li 0.01 -2.97 -2.85", "O -0.99 1.31 -4.04", "O 1.66 0.20 -4.02", "O -0.62 -1.53 -4.07", "O -3.48 -2.77 0.55", "O -0.63 4.41 0.55", "O 4.13 -1.66 0.56"], "highest_saddle": ["Mn 0.00 0.00 0.00", "O -0.49 -1.18 -1.35", "O 0.39 1.05 1.51", "O 1.74 0.67 -1.02", "O -1.84 -0.75 1.19", "O -0.39 2.32 -0.98", "Li 1.40 -0.85 2.00", "Li -1.51 0.76 -1.99", "O 0.25 -2.38 1.22", "Ta 1.34 2.38 -0.05", "Ta -1.42 -2.44 -0.09", "Ta -1.42 0.77 2.39", "Ta 1.28 -0.81 -2.49", "O 2.16 -2.05 -1.13", "O -2.33 2.03 1.29", "O 0.25 0.52 -3.39", "O -3.24 0.64 -1.04", "O 3.18 -0.81 1.27", "O -0.37 -0.57 3.56", "O 2.87 2.05 1.21", "O -3.03 -2.10 -1.02", "Li 1.20 2.17 3.00", "O 0.60 3.68 1.24", "Li -1.34 3.65 0.61", "Li -1.32 -2.25 2.95", "Li -3.86 -0.76 0.58", "O -0.67 -3.88 -1.03", "O -2.28 -0.55 -3.37", "O 2.23 0.49 3.51", "O 0.63 -2.31 -3.44", "Li 3.80 0.73 -1.70", "O -0.71 2.15 3.65", "Li 1.24 -3.76 -1.73", "Ta 3.76 -2.24 -0.11", "O 2.26 3.60 -1.09", "O -2.25 -3.57 1.27", "O -1.94 2.13 -3.35", "Ta -3.90 2.18 -0.10", "O 2.91 -0.57 -3.38"]}, "warnings_in_any_run_including_those_set_aside": {"cutoff_below_recommended": "The cutoff of 420 eV is below the recommended 500 eV.", "changed_orbitals": "An atom's p, d or f electrons moved to other orbitals or atoms between two SCF runs.", "changed_spin": "The magnetic moment of an atom or the cell changed by 0.6 Bohr magnetons between two SCF runs.", "neb_end_point": "The last end point is at least 1.076 eV higher than another geometry on the same side of the energy maximum, so the barrier from this end point is underestimated."}, "run_times": ["a first look at one charge, with several r²SCAN relaxations side by side, in our DFT code (81 atoms): 506 s on 16 vCPUs (AMD EPYC).", "a stretch of the search, which is many r²SCAN relaxations and elastic bands, in our DFT code, 4 runs (81 to 251 atoms): 743 to 7,158 s each on 16 vCPUs (AMD EPYC).", "r²SCAN single point, in our DFT code, 3 runs (81 atoms): 17 to 33 s each on 16 vCPUs (AMD EPYC).", "r²SCAN single point, at the higher cutoff and on the finer mesh, in our DFT code, 2 runs (251 atoms): 103 to 111 s each on 16 vCPUs (AMD EPYC).", "relaxations in r²SCAN and then in HSE06, in our DFT code (81 atoms): 119 s on 16 vCPUs (AMD EPYC).", "elastic bands in r²SCAN and then in HSE06, with their ends' relaxations, in our DFT code (81 atoms): 617 s on 16 vCPUs (AMD EPYC).", "HSE06 single point, in our DFT code (81 atoms): 82 s on 16 vCPUs (AMD EPYC)."]}